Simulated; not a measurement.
{"material": "amorphous SiO₂/largely crystalline HfO₂ with an oxide layer of Sr", "family": "dipole layers between amorphous silica and largely crystalline hafnia", "design": {"dopant": "Sr", "codopant": null, "share": 50}, "added_cations_1e14_per_cm2": {"Sr": 7.26}, "method": "Learned potentials made this structure. NEP89 quenched the two films, and PET-MAD relaxed them, and then, with every mass set to 25 u, melted the middle of the stack at 5000 K, held it at 3200 K for 4.5 ps, cooled it to 1400 K in 9 ps and then to 100 K, and relaxed it. r²SCAN at 500 eV (PAW, Γ point, dipole correction) then relaxed it for up to 12 steps, towards 0.12 eV/Å. Atoms tagged 0 stayed where the potentials put them, and those tagged 2 moved as one body. The undoped stacks' and crystalline oxides' values were calculated beforehand in the DFT code, with the same PAW files. A threshold shift is the vacuum step of a blank, which is the same stack with a layer of HfO₂, less this stack's.", "check_against_measurements": "This method missed its check: for six elements, differences between mean shifts were 0.32 V off, where 0.25 was allowed and predicting no change gives 0.44. That supports a large change's direction, and not its size. The other quantities are unchecked. Measured with Sr alone, in other stacks: the most negative of five caps of unknown dose (Kirsch et al., Applied Physics Letters, 2008), whose shifts were 0.25 to 0.6 V in size (Sivasubramani et al., VLSI Symposium 2007).", "limits": "There is no silicon channel, gate metal or fixed charge, and the layer was put at the interface by hand. The potentials have no explicit long-range electrostatics. PET-MAD's energies favour large dipoles more than r²SCAN's do, so it probably exaggerates differences between layers. The slab's free faces can set its gap. The melt's height is fixed by an assumed volume for each oxide, which the added thickness mostly repeats.", "note": "This is one small glass. Its step scatters from glass to glass by 0.6 to 1.2 V, depending on the layer, so only the mean of many is a prediction. A state's shares are as the DFT code divides it among the atoms, and another division would give other shares.", "zero_of_the_shifts": "The blank only adds HfO₂ to HfO₂, which should shift nothing, yet its vacuum step lies 0.26 ± 0.05 V from that of the stack with no layer, for an unknown cause. So the zero of these shifts is unsure by about that much, and those from the blank were mostly more negative than the measured ones.", "threshold_shift_of_all_cells_V": {"mean": -1.185, "standard_error": 0.085, "cells": 127, "mean_from_the_stack_with_no_layer": -0.909}, "r2SCAN": {"vacuum_step_hafnia_less_silica_eV": 0.037, "slab_gap_eV": 3.406, "highest_filled_state_shares": {"O": 0.95, "Si": 0.02, "Hf": 0.0, "Sr": 0.03}, "lowest_empty_state_shares": {"O": 0.67, "Si": 0.27, "Hf": 0.0, "Sr": 0.06}, "threshold_shift_V": -1.828, "largest_force_left_eV_per_angstrom": 0.102, "dopants": {"Sr": {"effective_coordination_number": 5.3, "oxygen_bond_angstrom": 2.488, "share_of_its_oxygens_on_Si": 0.48, "share_of_its_oxygens_on_Hf": 0.67}}, "Si_O_Si_bridges": 42, "oxygens_on_one_Si": 12, "O_O_bonds": 0}, "structure_from_the_learned_potentials": {"cell_angstrom": [10.5, 10.5, 29.0], "elements": "O O Si O Si O Si O O O O Si O Si O O Si O O O O O O Si O O O O Si O O O Si Si Si O O Si O O Si O Si O O Si Si O O Si O Si Si O Si Si O O O O O O O O O O O Si O O Si Si Hf O O Hf O Hf Hf O O O O O O Hf O Hf O O O O O Hf Hf O Hf Hf O O Hf Hf O O Hf Hf Hf O O Hf O Hf O O O O O O Hf Hf O O O Hf O Hf O O O O O O O O O O O O Hf O O O Hf Hf Sr Sr O O O Sr O O O O Sr Sr Sr Sr Sr O", "tags": "1110001100010010101011111100111101111010010011000101000010111001101101012222221122122222112122221221112112112121112222121212112111211111211211211111111111111111", "positions_angstrom": [[6.757, 4.323, 10.684], [4.604, 4.69, 9.59], [0.797, 6.329, 10.981], [10.055, 2.446, 8.962], [4.059, 4.326, 6.012], [10.076, 6.903, 7.803], [3.644, 6.983, 12.475], [8.375, 9.523, 15.221], [9.13, 8.247, 5.925], [6.52, 6.773, 7.766], [8.006, 0.011, 5.857], [4.967, 9.296, 10.708], [5.602, 4.932, 5.946], [1.937, 6.441, 5.704], [1.285, 7.276, 9.737], [5.473, 0.71, 6.594], [6.426, 5.257, 12.06], [7.048, 4.171, 7.998], [7.458, 6.519, 11.964], [9.766, 10.467, 7.71], [8.715, 0.568, 10.272], [5.447, 8.111, 9.723], [4.018, 8.491, 11.781], [4.072, 1.448, 9.273], [5.504, 2.278, 9.12], [10.069, 7.114, 11.679], [3.003, 5.303, 5.166], [2.064, 6.485, 7.329], [7.857, 10.392, 11.505], [6.86, 4.288, 13.231], [1.632, 4.153, 9.103], [1.18, 5.839, 16.102], [3.913, 1.186, 6.438], [8.536, 7.51, 11.305], [6.028, 3.86, 9.31], [3.097, 1.582, 14.47], [2.239, 6.246, 11.834], [9.46, 9.825, 6.22], [4.874, 5.895, 12.207], [7.665, 1.368, 8.051], [1.809, 9.397, 5.961], [8.106, 7.676, 9.724], [6.841, 5.403, 6.943], [6.835, 9.361, 7.97], [8.502, 8.985, 11.914], [0.434, 3.431, 10.008], [6.793, 7.977, 8.825], [0.389, 10.054, 5.436], [3.007, 0.001, 5.729], [9.977, 2.856, 16.672], [3.948, 2.685, 5.719], [3.222, 4.032, 9.0], [1.074, 7.456, 8.164], [0.328, 6.162, 5.399], [9.141, 1.09, 8.726], [9.542, 6.713, 6.277], [8.972, 2.57, 15.498], [3.537, 4.511, 7.492], [4.085, 0.02, 10.029], [10.057, 1.654, 17.772], [10.469, 4.941, 10.596], [3.166, 1.264, 7.884], [1.465, 8.93, 7.524], [0.664, 2.614, 11.352], [6.285, 10.145, 11.129], [2.218, 7.992, 5.199], [7.903, 0.694, 12.931], [7.246, 10.296, 14.331], [8.254, 5.712, 6.163], [3.24, 2.628, 10.014], [6.946, 0.243, 7.1], [1.234, 4.61, 15.044], [9.831, 8.891, 23.397], [2.827, 2.393, 21.828], [8.076, 4.797, 23.824], [8.08, 0.983, 22.309], [9.826, 2.396, 21.825], [4.578, 0.983, 22.312], [4.736, 4.88, 17.884], [8.153, 1.3, 20.135], [2.828, 7.641, 21.812], [1.079, 10.035, 23.829], [6.418, 9.165, 18.272], [8.082, 10.04, 23.83], [9.83, 5.114, 22.009], [6.33, 8.892, 23.401], [6.328, 10.368, 22.02], [1.081, 6.229, 22.292], [4.624, 3.655, 19.657], [6.639, 3.976, 17.979], [4.576, 10.039, 23.834], [1.27, 8.921, 19.672], [9.834, 7.642, 21.809], [2.83, 3.647, 23.41], [6.329, 3.65, 23.405], [8.077, 2.354, 23.781], [2.852, 2.507, 19.637], [9.828, 3.648, 23.407], [9.831, 10.368, 22.013], [3.088, 1.296, 17.812], [2.887, 7.376, 16.11], [6.48, 2.671, 19.644], [4.58, 2.352, 23.785], [1.129, 6.387, 20.179], [6.116, 7.76, 19.692], [1.079, 0.982, 22.307], [9.842, 2.527, 19.75], [2.636, 6.678, 18.086], [1.079, 7.593, 23.767], [9.989, 7.914, 19.652], [1.08, 4.791, 23.825], [1.109, 5.243, 18.407], [0.294, 4.578, 13.783], [4.05, 9.064, 16.733], [6.329, 5.115, 22.004], [8.082, 7.599, 23.763], [6.324, 2.394, 21.825], [2.831, 5.112, 22.011], [2.826, 7.714, 19.799], [8.08, 6.232, 22.29], [1.421, 8.675, 15.983], [4.581, 4.796, 23.826], [8.061, 6.884, 20.026], [2.829, 8.89, 23.4], [9.808, 4.098, 17.716], [4.751, 10.44, 18.343], [1.075, 2.348, 23.782], [4.53, 6.477, 20.2], [9.981, 6.493, 18.251], [1.034, 3.758, 19.769], [6.331, 7.645, 21.811], [6.483, 0.91, 15.213], [1.106, 1.285, 20.147], [4.508, 6.12, 16.306], [9.483, 9.105, 18.229], [6.11, 1.372, 18.178], [4.583, 7.598, 23.763], [4.354, 9.006, 19.719], [8.085, 5.439, 18.275], [2.829, 10.366, 22.016], [8.266, 3.867, 19.832], [4.416, 1.118, 20.143], [4.58, 6.231, 22.29], [3.058, 2.627, 16.124], [2.653, 3.148, 12.626], [6.311, 7.677, 16.018], [3.368, 7.394, 14.01], [2.724, 3.978, 17.932], [2.769, 4.256, 14.735], [9.796, 7.622, 15.911], [8.022, 5.95, 16.371], [6.21, 6.402, 18.282], [4.737, 3.416, 16.476], [0.946, 3.17, 15.987], [9.143, 3.101, 12.949], [6.76, 3.421, 15.446], [8.028, 0.265, 17.318], [1.102, 10.272, 17.764], [4.036, 9.953, 14.342], [6.186, 9.17, 13.865]]}, "structure_after_r2SCAN": {"cell_angstrom": [10.5, 10.5, 29.0], "elements": "O O Si O Si O Si O O O O Si O Si O O Si O O O O O O Si O O O O Si O O O Si Si Si O O Si O O Si O Si O O Si Si O O Si O Si Si O Si Si O O O O O O O O O O O Si O O Si Si Hf O O Hf O Hf Hf O O O O O O Hf O Hf O O O O O Hf Hf O Hf Hf O O Hf Hf O O Hf Hf Hf O O Hf O Hf O O O O O O Hf Hf O O O Hf O Hf O O O O O O O O O O O O Hf O O O Hf Hf Sr Sr O O O Sr O O O O Sr Sr Sr Sr Sr O", "tags": "1110001100010010101011111100111101111010010011000101000010111001101101012222221122122222112122221221112112112121112222121212112111211111211211211111111111111111", "positions_angstrom": [[6.767, 4.415, 10.632], [4.59, 4.707, 9.585], [0.749, 6.332, 10.959], [10.055, 2.446, 8.962], [4.059, 4.326, 6.012], [10.076, 6.903, 7.803], [3.594, 7.014, 12.38], [8.126, 9.726, 15.029], [9.13, 8.247, 5.925], [6.52, 6.773, 7.766], [8.006, 0.011, 5.857], [4.961, 9.287, 10.647], [5.602, 4.932, 5.946], [1.937, 6.441, 5.704], [1.249, 7.308, 9.734], [5.473, 0.71, 6.594], [6.401, 5.341, 12.002], [7.048, 4.171, 7.998], [7.389, 6.639, 11.932], [9.766, 10.467, 7.71], [8.75, 0.56, 10.243], [5.416, 8.082, 9.668], [3.953, 8.495, 11.656], [4.07, 1.466, 9.27], [5.5, 2.304, 9.128], [10.041, 7.144, 11.659], [3.003, 5.303, 5.166], [2.064, 6.485, 7.329], [7.84, 10.428, 11.453], [6.855, 4.37, 13.149], [1.626, 4.184, 9.09], [1.126, 6.152, 15.884], [3.913, 1.186, 6.438], [8.524, 7.585, 11.303], [6.017, 3.888, 9.302], [3.052, 1.868, 14.34], [2.223, 6.211, 11.743], [9.46, 9.825, 6.22], [4.839, 5.936, 12.137], [7.665, 1.368, 8.051], [1.809, 9.397, 5.961], [8.118, 7.742, 9.715], [6.841, 5.403, 6.943], [6.835, 9.361, 7.97], [8.509, 9.052, 11.944], [0.414, 3.466, 9.983], [6.793, 7.977, 8.825], [0.389, 10.054, 5.436], [3.007, 0.001, 5.729], [9.983, 3.159, 16.486], [3.948, 2.685, 5.719], [3.214, 4.045, 8.999], [1.074, 7.456, 8.164], [0.328, 6.162, 5.399], [9.141, 1.09, 8.726], [9.542, 6.713, 6.277], [8.983, 2.817, 15.32], [3.537, 4.511, 7.492], [4.091, 0.041, 10.011], [10.084, 1.957, 17.573], [10.403, 4.977, 10.511], [3.166, 1.264, 7.884], [1.465, 8.93, 7.524], [0.672, 2.687, 11.336], [6.328, 10.092, 10.964], [2.218, 7.992, 5.199], [7.777, 0.851, 12.783], [7.026, 10.607, 14.196], [8.254, 5.712, 6.163], [3.224, 2.644, 9.988], [6.946, 0.243, 7.1], [1.197, 4.918, 14.826], [9.804, 9.268, 23.167], [2.8, 2.77, 21.598], [8.049, 5.174, 23.594], [8.053, 1.36, 22.079], [9.798, 2.773, 21.596], [4.551, 1.36, 22.082], [4.695, 5.26, 17.742], [8.124, 1.653, 19.904], [2.801, 8.018, 21.582], [1.052, 10.412, 23.599], [6.387, 9.535, 18.057], [8.055, 10.417, 23.6], [9.802, 5.491, 21.779], [6.303, 9.269, 23.171], [6.301, 10.745, 21.79], [1.054, 6.606, 22.062], [4.582, 4.004, 19.456], [6.591, 4.36, 17.817], [4.549, 10.416, 23.605], [1.259, 9.284, 19.37], [9.807, 8.019, 21.579], [2.803, 4.024, 23.18], [6.302, 4.027, 23.175], [8.05, 2.731, 23.551], [2.802, 2.856, 19.43], [9.8, 4.025, 23.178], [9.804, 10.745, 21.783], [3.057, 1.645, 17.613], [2.809, 7.628, 15.947], [6.449, 3.025, 19.435], [4.553, 2.729, 23.555], [1.088, 6.772, 19.954], [6.086, 8.131, 19.472], [1.052, 1.359, 22.078], [9.814, 2.868, 19.537], [2.568, 6.993, 17.891], [1.052, 7.97, 23.538], [9.977, 8.27, 19.403], [1.052, 5.168, 23.595], [1.055, 5.569, 18.226], [0.251, 4.861, 13.57], [3.903, 9.383, 16.618], [6.302, 5.492, 21.774], [8.055, 7.976, 23.533], [6.297, 2.771, 21.595], [2.804, 5.489, 21.781], [2.806, 8.093, 19.576], [8.053, 6.609, 22.06], [1.436, 9.02, 15.522], [4.554, 5.173, 23.596], [8.043, 7.27, 19.783], [2.802, 9.267, 23.17], [9.764, 4.412, 17.496], [4.721, 10.801, 18.148], [1.048, 2.726, 23.552], [4.498, 6.828, 19.943], [9.952, 6.833, 18.016], [0.981, 4.126, 19.593], [6.304, 8.022, 21.581], [6.48, 1.307, 15.093], [1.086, 1.645, 19.928], [4.454, 6.465, 16.126], [9.5, 9.414, 17.916], [6.09, 1.738, 17.962], [4.556, 7.975, 23.533], [4.342, 9.372, 19.535], [8.05, 5.81, 18.072], [2.802, 10.743, 21.786], [8.253, 4.229, 19.616], [4.397, 1.481, 19.92], [4.552, 6.608, 22.06], [3.047, 2.977, 15.96], [2.692, 3.374, 12.51], [6.231, 8.038, 15.847], [3.264, 7.494, 13.862], [2.67, 4.318, 17.741], [2.74, 4.581, 14.538], [9.734, 7.952, 15.663], [7.976, 6.281, 16.163], [6.182, 6.783, 18.058], [4.698, 3.799, 16.306], [0.931, 3.493, 15.782], [9.13, 3.225, 12.879], [6.77, 3.727, 15.409], [8.009, 0.599, 17.111], [1.133, 10.57, 17.427], [3.563, 10.112, 14.142], [5.853, 9.595, 13.737]]}, "run_times": ["melt and quench of 2 cells with the learned potential PET-MAD, 64 runs (160 atoms): 2,060 to 5,392 s each on 4 vCPUs (AMD EPYC, Intel Xeon).", "r²SCAN relaxation, 127 runs (160 atoms): 83 to 706 s each on 16 vCPUs (AMD EPYC, Intel Xeon).", "HSE06 single point, 4 runs (160 atoms): 406 to 810 s each on 16 vCPUs (AMD EPYC, Intel Xeon)."]}